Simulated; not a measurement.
{"formula": "Mn2Ga2S5", "space_group": "P-3m1", "property": "band gap and magnetic moments under pressure", "method": {"name": "r²SCAN+rVV10, from cells of slightly less and more volume with the shape and atoms relaxed, at 0 K", "program": "dft", "known_error": "In our tests of r²SCAN on nine mostly stiff crystals without moments, the gap's dE/d ln V was on average 1.0 eV from the measured one and its dE/dP 7 meV per GPa, though a soft crystal's error per GPa can be many times that, and those tests say nothing of a magnet's slopes."}, "notes": ["Its molecules, chains or layers are only weakly bound to one another, so the modulus, and any slope per GPa, is rough.", "The remaining notes are on the crystal's structure and ground state.", "Without a U, the gap in r²SCAN+rVV10 of a compound with moments on an open d shell can be several times too narrow.", "r²SCAN+rVV10 can choose the wrong magnetic order, or give one to a crystal that really has none."], "caution": "The crystal's structure or ground state is in some doubt; see the notes after the results.", "values": {"gap_slope_with_pressure_meV_per_GPa": 49.0, "gap_slope_with_log_volume_eV": -2.15, "least_direct_gap_slope_with_log_volume_eV": -2.33, "log_moment_slope_with_log_volume": 0.11, "hydrostatic_bulk_modulus_GPa": 44.0}, "structure": {"cell": {"a": 3.671, "c": 15.217}, "sites": [["Mn", "2d", "1/3", "2/3", 0.0985], ["Ga", "2d", "1/3", "2/3", 0.6698], ["S", "1a", 0, 0, 0], ["S", "2d", "1/3", "2/3", 0.3958], ["S", "2d", "1/3", "2/3", 0.8136]], "relaxed_in": "r²SCAN+rVV10", "starting_structure": "a calculated one from the Materials Project"}, "ground_state": {"method": "r²SCAN+rVV10", "program": "dft", "energy_above_hull_meV_per_atom": 14, "band_gap_eV": 0.79, "magnetic_order": "antiferromagnetic"}, "notes_on_the_results": {"notes": ["With 2% less and more volume (steps of 0.02 in ln V), and the shape and atoms relaxed, in the same magnetic order, the pressure changes by +1.01 and −0.75 GPa, which is a bulk modulus of 44.0 GPa. Each 1% of volume changes a by 0.21% and c by 0.59%.", "The r²SCAN+rVV10 gap changes by +43 meV when squeezed and by −43 meV when stretched, so dE/d ln V is −2.15 eV and dE/dP is 49.0 meV per GPa.", "The least direct gap changes by +48 meV when squeezed and by −45 meV when stretched, so its dE/d ln V is −2.33 eV and its dE/dP is 52.9 meV per GPa.", "The integral of the spin density's size, which is 1.04 μB per atom, changes by −0.24% when squeezed and by +0.19% when stretched, so d ln m/d ln V is 0.11.", "The remaining notes are on the crystal's structure and ground state.", "In its magnetic order, a distortion shifts atoms by up to 0.03 Å, which is averaged out in the structure that is given."]}, "run_times": {"this_property": ["r²SCAN+rVV10 relaxation in a fixed cell, 9 runs (18 atoms, 100 k-points, spin-polarised): from 12 s (1 step) to 30 s (5 steps) on 16 vCPUs (AMD EPYC), summing to 3.5 min.", "r²SCAN+rVV10 single point with band energies, 3 runs (18 atoms, 100 k-points, bands at 32 k-points, spin-polarised): 13 to 16 s each on 16 vCPUs (AMD EPYC), summing to 42 s.", "Together these used 67 vCPU-minutes."]}}